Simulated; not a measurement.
{"title": "HF splitting its H–F bond, from starts over Ir and O, on Ir(111), with a quarter layer of O in fcc hollows (2×2)", "sort": "an etchant's dissociation", "process": "chemical etching, by neutral molecules or atoms in a vacuum, with no ions, light or solvent", "equation": "the surface + HF(g) → F (on 1 Ir) + H (on 1 O)", "notation": "A star marks an atom that is bound to the rest of the solid, a dot a dangling bond, and (g) one molecule or atom in the gas.", "surface": "Ir(111), with a quarter layer of O in fcc hollows (2×2).", "molecules": ["HF, hydrogen fluoride"], "series": [{"series": "A molecule parts over two of the surface's atoms (the proton's relay: none; the surface: Ir(111), with a quarter layer of O in fcc hollows (2×2); the atoms to which its halves are drawn: Ir and O)", "what_changes": "the etchant", "here": "HF"}, {"series": "A molecule parts over two of the surface's atoms (the etchant: HF; the proton's relay: none; the atoms to which its halves are drawn: a cation and O)", "what_changes": "the surface and its site", "here": "Ir(111), with a quarter layer of O in fcc hollows (2×2); Ir and O"}], "method": {"slab": "The slab was cut from the bulk crystal, with 4 atomic layers. The lowest 2 are held at the bulk's places. For this record DFT relaxed all but the 32 held atoms of the slab's 68 (Ir₆₄O₄), in a periodic cell of 10.84 by 10.84 Å at 120° (1.02 nm²) that is 22.5 Å high.", "dft": "Plane-wave PAW DFT, with a cutoff of 570 eV (around which the plane waves fade out), a 3×3 mesh of k-points shifted from Γ by 0.5 and 0.5 of a step, Gaussian smearing of 0.2 eV and a dipole correction. Each gas is one molecule in a box, at the same cutoff. Structures were converged on r²SCAN+rVV10's own forces, to 0.03 eV/Å unless a doubt says otherwise, by our optimiser, in which a learned potential only chooses the next point. Each energy is then a single point with a search for lower electronic states, magnetic ones included. The values in rev-vdW-DF2 and RPBE are such single points on r²SCAN+rVV10's structures, and not those methods' own minima or saddles. RPBE has no dispersion term, so can put a state that dispersion binds, as it does a large adsorbed molecule, far too high.", "search": "Paths were searched with the potential PET-MAD (PET-MAD-S 1.6, learned from r²SCAN without spin), with D3(BJ) added. From 4 choices of reacting atoms it relaxed 99 poses with the bonds half made, tried to climb from 5 of them to saddles, and drove the bonds from 10 other starts, and found 15 paths, repeats included. The choices were of these sorts: over two bonded atoms; over two atoms that aren't bonded. 5 of the lowest paths were then tried in DFT. The record gives one that runs downhill from the gas if there is one, and otherwise the lowest, preferring those without side reactions. Each saddle has a negative curvature in DFT, and was followed down on both sides. A lower path, or another reaction altogether, may exist. Any barrier between the gas and the path's start wasn't searched for in DFT. Beside those counts, a second search from 24 new starts, with another learned potential, offered DFT two further paths.", "zero_point_terms": "They are harmonic, from the vibrations of 7 atoms at and around the reacting bonds, with all the others held.", "warnings": "The optimiser's points go through the program's interface for dynamics, which can warn of a trajectory's energy whenever the search jumps to an unrelated structure. A real change of electronic state at a given structure shows against its single point, and is then listed as a doubt."}, "known_errors": ["This sort of step hasn't been checked against measurements. Where 17 saddles from the same search were set against experiments, mostly for small molecules on silicon and metals, r²SCAN+rVV10's energy from the gas was off by 0.38 eV on average (70% of their mean size), and too low in 16. In a related check of 14 measured bonds of H, O, Cl and I atoms to metals, r²SCAN+rVV10 overbound by a mean 12% (28% in the four with a halogen), where RPBE erred by 5%.", "In a random 44 steps with a whole barrier, a harder search from another seed moved that by a mean 0.04 eV (3%), and lowered no highest saddle by over 0.05 eV, but in two it found only a barrier 0.3 or 0.5 eV (5 or 48%) higher. Of eight with a partial or stray path, it lowered one by 1.05 eV (75% of those barriers' mean). Of 11 with no barrier, it gave a saddle in one. ", "Energies are electronic ones, extrapolated to no smearing, with no zero-point, thermal or entropy terms and no spin–orbit coupling. They hold for this slab and coverage, and the slab's size wasn't varied for this case."], "reacting_bonds": {"mechanism_searched": "The molecule's F is drawn towards Ir, but may end elsewhere. Its H is drawn towards O, but may end elsewhere.", "site_and_mechanism": "over two atoms that aren't bonded", "bonds_to_break": ["F69–H70"], "pairs_that_the_search_drew_together": ["Ir54–F69", "O65–H70"]}, "outcome": "One saddle was found on the path.", "values": [{"quantity": "barrier", "definition": "The energy of the saddle less that of the path's start.", "eV": {"r²SCAN+rVV10": 0.21, "rev-vdW-DF2": 0.18, "RPBE": 0.25}, "agreement": "The slab's 2 methods with dispersion span 0.03 eV, or 14% of r²SCAN+rVV10's value.", "zero_point_term_to_add_eV": {"r²SCAN+rVV10": -0.06}}, {"quantity": "saddle's energy from the gas", "definition": "The energy of the saddle less that of the reactants apart. It's negative where the saddle lies below the gas's level.", "eV": {"rev-vdW-DF2": -0.07, "RPBE": 0.31}, "zero_point_term_to_add_eV": {"r²SCAN+rVV10": 0.0}}, {"quantity": "reverse barrier", "definition": "The energy of the saddle less that of the path's end.", "eV": {"r²SCAN+rVV10": 0.34, "rev-vdW-DF2": 0.31, "RPBE": 0.33}, "agreement": "The slab's 2 methods with dispersion span 0.03 eV, or 9% of r²SCAN+rVV10's value.", "zero_point_term_to_add_eV": {"r²SCAN+rVV10": -0.11}}, {"quantity": "largest rise", "definition": "Each method's own largest rise from one state to a later one, between the reactants and the products, among the states that it calculated. In r²SCAN+rVV10 it's from the path's start to the saddle.", "eV": {"r²SCAN+rVV10": 0.21, "rev-vdW-DF2": 0.18, "RPBE": 0.31}, "agreement": "The slab's 2 methods with dispersion span 0.03 eV, or 14% of r²SCAN+rVV10's value.", "zero_point_term_to_add_eV": {"r²SCAN+rVV10": -0.06}}, {"quantity": "adsorption energy", "definition": "The energy of the path's start less that of the reactants apart. It's negative where the gas binds, before it reacts. Only places near the reacting sites were searched.", "eV": {"r²SCAN+rVV10": -0.39, "rev-vdW-DF2": -0.26, "RPBE": 0.06}, "agreement": "The slab's 2 methods with dispersion agree on the sign, and span 0.13 eV, or 33% of r²SCAN+rVV10's value. RPBE, without dispersion, has the opposite sign to r²SCAN+rVV10.", "zero_point_term_to_add_eV": {"r²SCAN+rVV10": 0.06}}, {"quantity": "reaction energy", "definition": "The energy of the path's end less that of the reactants apart. It's negative where the step releases energy. The product is the minimum in which this path ends, and may not be the lowest.", "eV": {"rev-vdW-DF2": -0.39, "RPBE": -0.02}, "zero_point_term_to_add_eV": {"r²SCAN+rVV10": 0.11}}], "rate_constants": {"about": "log₁₀ of rates in s⁻¹ over one saddle at one site, by harmonic transition-state theory. Each takes its method's energies, and r²SCAN+rVV10's quantum vibrations of the atoms that the zero-point terms cover, with those under 50 cm⁻¹ raised to that. The spread is that of the methods with dispersion. It isn't the whole error, since tunnelling, other paths, anharmonic motion and the other atoms' entropy are left out. None is given where a barrier is too low for the theory, or from a molecule that the method binds by under 3kT. They haven't been checked against measurements, and aren't rates of growth or etching.", "tables": [{"of": "From the gas over the saddle. It's for a free site and an ideal gas at 1 Torr, and holds while adsorbed molecules mostly desorb again. None is given where they would mostly fill the site.", "rates": [{"celsius": 25, "log10_per_second": {"r²SCAN+rVV10": null, "rev-vdW-DF2": 4.2, "RPBE": -2.3}}, {"celsius": 250, "log10_per_second": {"r²SCAN+rVV10": 4.4, "rev-vdW-DF2": 3.5, "RPBE": -0.2}, "spread_in_decades": 0.9}, {"celsius": 600, "log10_per_second": {"r²SCAN+rVV10": 3.7, "rev-vdW-DF2": 3.1, "RPBE": 0.9}, "spread_in_decades": 0.6}]}, {"of": "From the path's start over the saddle. The molecule can desorb instead, so this doesn't rank gases by how readily they react.", "rates": [{"celsius": 25, "log10_per_second": {"r²SCAN+rVV10": 9.3, "rev-vdW-DF2": 9.9, "RPBE": null}, "spread_in_decades": 0.6}, {"celsius": 250, "log10_per_second": {"r²SCAN+rVV10": 10.3, "rev-vdW-DF2": 10.6, "RPBE": null}, "spread_in_decades": 0.3}, {"celsius": 600, "log10_per_second": {"r²SCAN+rVV10": 10.8, "rev-vdW-DF2": null, "RPBE": null}}]}, {"of": "Backwards from the path's end over the saddle.", "rates": [{"celsius": 25, "log10_per_second": {"r²SCAN+rVV10": 8.8, "rev-vdW-DF2": 9.3, "RPBE": 9.0}, "spread_in_decades": 0.5}, {"celsius": 250, "log10_per_second": {"r²SCAN+rVV10": 10.6, "rev-vdW-DF2": 10.9, "RPBE": 10.7}, "spread_in_decades": 0.3}, {"celsius": 600, "log10_per_second": {"r²SCAN+rVV10": 11.6, "rev-vdW-DF2": 11.8, "RPBE": 11.7}, "spread_in_decades": 0.2}]}]}, "states": {"about": "All of these are r²SCAN+rVV10's, unless a key names another method. An atom's number is its place in the cell, and a bonded neighbour is any atom within about 1.3 times the sum of the covalent radii, which at a saddle can be a mere contact. Energies count from the surface before the step, with any arriving gas far away. An imaginary wavenumber is from DFT's curvature along a direction that the optimiser's model gave, so its size is a lower limit. Stiff vibrations are the harmonic ones above 1300 cm⁻¹, of the atoms around the reacting bonds alone. Where a molecule has no bound empty level, its LUMO is a state of its box. A d band's centre is taken from 10 eV below the Fermi level to 5 eV above. The dipole is the whole cell's, and is positive where its positive end is on top.", "in_order": [{"state": "the surface before the step", "is": "a minimum", "bonded_neighbours_Å": {"Ir54": "9 Ir at 2.68 to 2.71", "O65": "Ir52 2.02, Ir53 2.02, Ir49 2.03"}, "bader_charges_e": {"Ir54": -0.06, "O65": -0.83}, "work_function_eV": 5.76, "d_band_centres_from_the_fermi_level_eV": {"Ir54": -2.35}, "dipole_e_Å": -0.08}, {"state": "the arriving gas", "is": "a molecule of HF", "lengths_Å": {"F69–H70": 0.92}, "stiff_vibrations_per_cm": [4095], "bonded_neighbours_Å": {"F69": "H70 0.92", "H70": "F69 0.92"}, "bader_charges_e": {"F69": -0.72, "H70": 0.72}, "homo_lumo_gap_eV": {"r²SCAN+rVV10": 9.73}}, {"state": "the path's start", "is": "a minimum", "energy_eV": -0.39, "lengths_Å": {"F69–H70": 0.94, "Ir54–F69": 2.58, "O65–H70": 1.94}, "stiff_vibrations_per_cm": [3699], "bonded_neighbours_Å": {"Ir54": "9 Ir at 2.69 to 2.72", "O65": "Ir53 2.05, Ir49 2.05, Ir52 2.07", "F69": "H70 0.94", "H70": "F69 0.94"}, "bader_charges_e": {"Ir54": 0.04, "O65": -0.9, "F69": -0.74, "H70": 0.74, "sum over the atoms from the gas": 0.0}, "work_function_eV": 5.71, "dipole_e_Å": -0.05}, {"state": "the saddle", "is": "a saddle", "lengths_Å": {"F69–H70": 1.06, "Ir54–F69": 2.22, "O65–H70": 1.35}, "imaginary_wavenumber_per_cm": 339, "stiff_vibrations_per_cm": [1599], "bonded_neighbours_Å": {"Ir54": "F69 2.22, 9 Ir at 2.68 to 2.73", "O65": "Ir53 2.05, Ir49 2.05", "F69": "H70 1.06, Ir54 2.22", "H70": "F69 1.06"}, "bader_charges_e": {"Ir54": 0.14, "O65": -0.93, "F69": -0.69, "H70": 0.7, "sum over the atoms from the gas": 0.0}, "work_function_eV": 5.87, "dipole_e_Å": -0.14, "other_bonds_since_the_reactants": "Ir52–O65 parted"}, {"state": "the path's end", "is": "a minimum", "lengths_Å": {"F69–H70": 1.61, "Ir54–F69": 2.0, "O65–H70": 1.0}, "stiff_vibrations_per_cm": [3161], "bonded_neighbours_Å": {"Ir54": "F69 2.00, 9 Ir at 2.67 to 2.75", "O65": "H70 1.00, Ir53 2.11, Ir49 2.11", "F69": "Ir54 2.00", "H70": "O65 1.00"}, "bader_charges_e": {"Ir54": 0.28, "O65": -1.01, "F69": -0.64, "H70": 0.65, "sum over the atoms from the gas": 0.01}, "work_function_eV": 5.97, "dipole_e_Å": -0.19, "other_bonds_since_the_reactants": "Ir52–O65 parted"}]}, "structures": {"about": "Positions in Å of the reacting groups and the atoms that hold them, with the vacuum along +z. The minima and saddles are r²SCAN+rVV10's. The slab is periodic in its plane, so two bonded atoms may be printed a cell apart.", "the path's start": "Ir49 -0.06 6.28 12.61; Ir52 1.36 3.86 12.64; Ir53 2.78 6.28 12.61; Ir54 1.36 8.60 12.58; O65 1.36 5.52 13.87; F69 1.36 8.04 15.10; H70 1.36 7.10 14.99", "the saddle": "Ir49 -0.03 6.26 12.60; Ir52 1.36 3.86 12.56; Ir53 2.74 6.26 12.60; Ir54 1.36 8.60 12.59; O65 1.36 5.87 14.06; F69 1.36 8.14 14.76; H70 1.36 7.09 14.64", "the path's end": "Ir49 0.01 6.27 12.61; Ir52 1.36 3.83 12.52; Ir53 2.70 6.27 12.61; Ir54 1.36 8.64 12.58; O65 1.36 6.09 14.23; F69 1.36 8.60 14.57; H70 1.36 6.99 14.66"}, "run_times": ["search for the step's paths with the learned potential PET-MAD and D3(BJ) (70 atoms): 465 s on 16 vCPUs (Intel Xeon).", "starts for a second search with the learned potential PET-MAD and D3(BJ) (70 atoms): 164 s on 8 vCPUs (AMD EPYC).", "searches for saddles and their ends with a learned potential, and not DFT (70 atoms): 29 s on one shared H100.", "single points on a second search's paths with the learned potential PET-MAD and D3(BJ) (70 atoms): 59 s on 4 vCPUs (AMD EPYC).", "r²SCAN+rVV10 relaxation, with the learned potential PET-MAD choosing the steps, 3 runs (68 to 70 atoms): 257 to 326 s each on 16 vCPUs (AMD EPYC, Intel Xeon).", "r²SCAN+rVV10 single point, with a search for lower electronic states, 6 runs (68 to 70 atoms): 626 to 1,034 s each on 16 vCPUs (AMD EPYC).", "r²SCAN+rVV10 relaxation of a molecule in the DFT code, with the learned potential PET-MAD choosing the steps (2 atoms): 11 s on 8 vCPUs (AMD EPYC).", "r²SCAN+rVV10 single point of a molecule in the DFT code, with a search for lower electronic states (2 atoms): 17 s on 8 vCPUs (AMD EPYC).", "r²SCAN+rVV10 search for saddles and their ends in the DFT code, with the learned potential PET-MAD choosing the steps (70 atoms): 2,017 s on 16 vCPUs (AMD EPYC).", "rev-vdW-DF2 single point of a molecule in the DFT code, with a search for lower electronic states (2 atoms): 9 s on 8 vCPUs (AMD EPYC).", "RPBE single point of a molecule in the DFT code, with a search for lower electronic states (2 atoms): 6 s on 8 vCPUs (AMD EPYC).", "rev-vdW-DF2 single point, with a search for lower electronic states (68 atoms): 365 s on 16 vCPUs (Intel Xeon).", "RPBE single point, with a search for lower electronic states (68 atoms): 354 s on 16 vCPUs (AMD EPYC).", "rev-vdW-DF2 single points on 3 structures in the DFT code, with a search for lower electronic states (70 atoms): 765 s on 16 vCPUs (AMD EPYC).", "RPBE single points on 3 structures in the DFT code, with a search for lower electronic states (70 atoms): 1,055 s on 16 vCPUs (AMD EPYC).", "r²SCAN+rVV10 force constants by finite differences in the DFT code, 4 runs (68 to 70 atoms): 1,384 to 1,943 s each on 16 vCPUs (AMD EPYC).", "r²SCAN+rVV10 force constants by finite differences in the DFT code (2 atoms): 25 s on 8 vCPUs (AMD EPYC)."]}